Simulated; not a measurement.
{"material": "amorphous P₁₃Sb₈S₇₉", "nominal_atomic_percent": {"P": 13.0, "S": 79.0, "Sb": 8.0}, "how_its_cells_were_made": "A learned potential (a NEP) cooled 6 melts of about 100 atoms (starting temperature 1200 K) at 0.7 K/ps, under 0.3 GPa, and another, PET-MAD, annealed them. VASP, in r²SCAN+rVV10 without spin, then relaxed each glass's atoms and volume at 0 K. The melts were cooled under a load, which was chosen to bring six trial glasses near their measured densities. So fast a quench leaves more disorder than a real glass has, and the composition may really crystallise or unmix.", "cells": 6, "density": {"method": "The volume that VASP's r²SCAN+rVV10 gave after the learned potential's quench.", "known_error": "It was about 4% under the measured density in 32 chalcogenide glasses and films.", "g_per_cm3": 2.39}, "thermal_conductivity": {"method": "Calculated by the harmonic theory of Allen and Feldman, in r²SCAN+rVV10 without spin, by our plane-wave PAW DFT code. That relaxed each cell's atoms again at its volume, to 0.003 eV/Å, and found its force constants by perturbation theory, at 300 eV and Γ. They were interpolated to 4×4×4 wavevectors, with the long-ranged forces of the Born charges. Those forces are left out in cells 2 and 6, and the levels there are smeared by 0.05 eV. A mode's diffusivity sums its couplings to the others by the heat flux, and we gave that sum's delta function a Gaussian's standard deviation of 0.64 to 0.7 meV, which is four spacings of the lower half of the modes. The modes have Bose–Einstein statistics, and the structure is frozen at every temperature. Anharmonicity, the long free paths of sound waves, any electrons' heat and a film's interfaces are left out.", "known_error": "It usually reads low, and it failed its check on changes. For about 35 chalcogenide glasses and films at room temperature, it gave a median of about 0.75 of the measured value, and 0.6 to 1.15 for eight in ten. Most bulk selenides read about 0.7, as did Ge₂Sb₂Te₅, the best-measured film, while one laboratory's films and two Te-rich glasses mostly read high. It followed the changes among bulk Ge–Ga–Se glasses, but among like tellurides it did worse than assuming none. Other temperatures are unchecked, and many such glasses soften or crystallise below 600 K.", "numerical_tests": "In tests on about ten chalcogenide cells, another k-point moved the value at 300 K by up to 4%, and the recommended 500 eV by about 1% at most. Leaving out the Born charges' forces lowered it by 2 to 6%. VASP's force constants, with our own sum, gave 7% more in one cell. Twice the atoms moved GeSe₂'s by −1 ± 3%.", "cautions": ["Some of these results are doubtful; see the notes after them."], "at_300_k_w_per_m_k": 0.164, "its_standard_error_over_the_cells": 0.001, "by_cell_at_300_k_w_per_m_k": {"1": 0.16, "2": 0.167, "3": 0.162, "4": 0.166, "5": 0.166, "6": 0.165}, "thermal_diffusivity_at_300_k_mm2_per_s": 0.125, "by_temperature_w_per_m_k": {"100 K": 0.142, "150 K": 0.154, "200 K": 0.159, "250 K": 0.163, "300 K": 0.164, "400 K": 0.167, "500 K": 0.168, "600 K": 0.168}, "notes_on_the_results": {"cautions": ["In cells 5 and 6, some interpolated modes away from Γ are imaginary, and are left out.", "Cell 2: Its response to a field was very uneven, or off by over 10% by the program's estimate, so it was run again without the field."]}}, "minimum_thermal_conductivity": {"method": "Cahill and Pohl's formula, for comparison, with the speeds of sound from Voigt's averages of VASP's r²SCAN+rVV10 elastic constants. For those a learned potential proposed how the ions follow a strain.", "known_error": "It reads high. For about 35 chalcogenides, the value at 300 K was a median 1.3 times the measured one, and 1.1 to 2.1 for eight in ten. Such cells' Young's moduli average about 14% under the measured ones, so the speeds are probably a little low.", "longitudinal_and_transverse_speeds_km_per_s": [2.6, 1.34], "at_300_k_w_per_m_k": 0.32, "at_high_temperature_w_per_m_k": 0.32}, "thermodynamics": {"method": "Our harmonic sums over the same r²SCAN+rVV10 modes of our DFT code, at constant volume.", "known_error": "They weren't checked against measurements. They leave out anharmonicity, expansion, the glass transition and the configurational entropy.", "heat_capacity_j_per_g_k": {"100 K": 0.321, "150 K": 0.416, "200 K": 0.479, "250 K": 0.522, "300 K": 0.55, "400 K": 0.584, "500 K": 0.602, "600 K": 0.612}, "vibrational_entropy_at_300_k_j_per_k_and_mole_of_atoms": 31.2, "zero_point_energy_mev_per_atom": 45.3}, "vibrations": {"method": "Our sums over the same harmonic r²SCAN+rVV10 modes and Allen–Feldman diffusivities of our DFT code, with the cells pooled. A participation ratio is 1 where all atoms share a mode's energy equally.", "known_error": "They weren't checked against measurements. In four cells of various glasses, VASP's wavenumbers agreed within about 5 cm⁻¹ (root mean square). So small a cell describes the lowest band poorly, and overstates a localised mode's participation ratio.", "columns": ["per cent of the modes", "their mean diffusivity in mm²/s", "per cent of the conductivity at 300 K", "their mean participation ratio at Γ", "per cent of the infrared intensity at Γ, by the Born charges of cells 1, 3, 4 and 5"], "by_wavenumber_per_cm": {"0 to 50": [10.4, 0.413, 39.5, 0.4, 0.7], "50 to 100": [15.9, 0.219, 31.9, 0.41, 4.7], "100 to 150": [12.9, 0.122, 14.0, 0.32, 7.3], "150 to 200": [10.2, 0.069, 6.2, 0.26, 5.3], "200 to 250": [9.7, 0.043, 3.5, 0.2, 5.5], "250 to 300": [8.4, 0.032, 2.1, 0.13, 7.6], "300 to 350": [4.6, 0.017, 0.6, 0.06, 8.0], "350 to 400": [5.1, 0.01, 0.4, 0.07, 4.6], "400 to 450": [5.2, 0.009, 0.3, 0.08, 6.6], "450 to 500": [7.0, 0.012, 0.5, 0.07, 8.6], "500 to 550": [5.5, 0.019, 0.6, 0.06, 17.2], "550 to 600": [1.7, 0.015, 0.1, 0.04, 6.5], "600 to 650": [2.0, 0.013, 0.1, 0.03, 10.2], "650 to 700": [1.1, 0.008, 0.0, 0.03, 5.7], "700 to 750": [0.3, 0.002, 0.0, 0.02, 1.5]}}, "run_times": ["r²SCAN+rVV10 relaxation, perturbation theory with a field and Allen–Feldman sums in our DFT code, 5 runs (97 to 103 atoms): 509 to 646 s each on 16 vCPUs (AMD EPYC).", "r²SCAN+rVV10 relaxation, perturbation theory and Allen–Feldman sums in our DFT code, 2 runs (103 atoms): 443 to 505 s each on 16 vCPUs (AMD EPYC)."]}